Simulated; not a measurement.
{"formula": "Y3IrO", "space_group": "Cmcm", "property": "orbital make-up of the electronic states", "method": {"name": "r²SCAN, with Löwdin's projections of the states", "program": "our DFT code", "known_error": "In our tests on 61 crystals, our DFT code and VASP agreed within 0.05 eV on a centre and 1 point on a share nine times in ten, but another choice of orbitals often changes a share by 10 to 60% of itself, and typically moves a centre by 0.1 eV, or by 0.3 for an early metal's d and 0.7 for a metal's p."}, "notes": ["Our DFT code projects the states on free atoms' orbitals, made orthogonal by Löwdin's method, and our own script averages over energy, so counts and shares are approximate.", "A shell's centre is the mean energy of the middle 80% of its filled states, over all its element's atoms, and its marks are the means around their 10% and 90% points. Its count includes its share of the bonds, so a formally empty shell has one too.", "What a shell has below the lowest energy that is counted, as in the 2s bands of N, O and F, is left out, so its count can be short.", "Energies are from the Fermi level, and states are counted down to −12 eV. A shell may have gaps between its marks, so its centre is a mean and needn't be a level. Weight in a distant band can pull a mark far out, and the centre too.", "Densities of states are of both spins, and are converged to about 5%, except beside narrow peaks and in dips. Those at the Fermi level are averaged over about 0.1 eV, so beside a steep edge they take in its tail.", "The rest of the states lies in shells that aren't named, such as most elements' outer s, or in no orbital, as between the atoms. Most metals' empty p shells aren't projected on, so their neighbours' counts and shares take in part of that weight.", "The d shell of Y is wide enough to take in part of the neighbours' states, so its weight in the filled states and at the Fermi level can be too high.", "These states are calculated without spin–orbit coupling, which would split Ir 5d."], "structure": {"cell": {"a": 3.721, "b": 12.141, "c": 8.998}, "sites": [["Y", "4c", 0, 0.0631, 0.25], ["Y", "8f", 0, 0.3634, 0.0646], ["Ir", "4c", 0, 0.7417, 0.25], ["O", "4a", 0, 0, 0]], "relaxed_in": "r²SCAN", "starting_structure": "a calculated one from the Alexandria database"}, "values": {"filled_shells": {"Y 4d": {"electrons_per_atom": 1.9, "centre_eV": -2.38, "lower_mark_eV": -5.5, "upper_mark_eV": -0.3}, "Ir 5d": {"electrons_per_atom": 8.1, "centre_eV": -2.71, "lower_mark_eV": -3.2, "upper_mark_eV": -1.9}, "O 2p": {"electrons_per_atom": 4.9, "centre_eV": -5.52, "lower_mark_eV": -6.0, "upper_mark_eV": -4.3}}, "states_at_the_fermi_level_per_eV_per_atom": 0.59, "mean_states_per_eV_per_atom_in_ranges_from_the_fermi_level": {"−1.5 to 0 eV": 0.51, "−0.3 to 0 eV": 0.6, "0 to 0.3 eV": 0.63, "0 to 1.5 eV": 0.64}, "shares_at_the_fermi_level_percent": {"Y 4d": 74, "Ir 5d": 9, "O 2p": 1, "the rest": 16}, "states_at_the_fermi_level_per_eV_per_atom_of_its_element": {"Y 4d": 0.73, "Ir 5d": 0.27, "O 2p": 0.031}}, "ground_state": {"method": "r²SCAN", "program": "our DFT code", "energy_above_hull_meV_per_atom": 82, "magnetic_order": "none"}, "notes_on_the_results": {"notes": ["Within 1.5 eV of the Fermi level the density of states, per eV and atom and averaged over about 0.1 eV, is highest (0.86) at +1.45 eV. Within 1.5 eV of the Fermi level it is lowest (0.34) at −0.65 eV."]}, "run_times": {"this_property": ["Our DFT code, r²SCAN single point with density of states (10 atoms, 400 k-points, 2,592-point k-mesh for the density of states): 34 s on 16 vCPUs (AMD EPYC)."]}}